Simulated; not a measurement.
{"formula": "SrPdPtBi2", "space_group": "P2_1/m", "property": "electric field gradients and quadrupole couplings", "method": {"name": "r²SCAN+rVV10", "program": "our DFT code", "known_error": "These runs use's own PAW data, which differ from the ground state's."}, "notes": ["Spin–orbit coupling is left out, which can move the gradients at and beside Pt and Bi. In our tests it moved some heavy elements' by next to nothing, and Bi's in Bi₂Se₃ by over half.", "We haven't compared a gradient at Pt with measurement, so the known error doesn't cover it."], "caution": "Some of these results are doubtful; see the notes after them.", "structure": {"cell": {"a": 5.03, "b": 4.746, "c": 10.549, "beta": 93.39}, "sites": [["Sr", "2e", 0.2345, 0.25, 0.2398], ["Pd", "2e", 0.2623, 0.25, 0.6284], ["Pt", "2e", 0.8287, 0.25, 0.9982], ["Bi", "2e", 0.3138, 0.25, 0.885], ["Bi", "2e", 0.751, 0.25, 0.5059]], "relaxed_in": "r²SCAN+rVV10", "starting_structure": "a calculated one, made by putting other elements into a structure from the Materials Project or the Crystallography Open Database and relaxing it with the learned potential PET-OMat"}, "values": {"sites": {"Sr": {"Vzz_1e21_V_per_m2": 3.47, "asymmetry": 0.9, "isotope": "87Sr", "quadrupole_coupling_size_MHz": 25.6, "highest_NQR_line_MHz": 3.97}, "Pd": {"Vzz_1e21_V_per_m2": -0.95, "asymmetry": 0.88, "isotope": "105Pd", "quadrupole_coupling_size_MHz": 15.2, "highest_NQR_line_MHz": 4.09}, "Pt": {"Vzz_1e21_V_per_m2": 12.2, "asymmetry": 0.88}, "Bi1": {"Vzz_1e21_V_per_m2": -11.2, "asymmetry": 0.59, "Vzz_axis": "at 55° to its shortest bond (to Pd)", "isotope": "209Bi", "quadrupole_coupling_size_MHz": 114, "highest_NQR_line_MHz": 18.5}, "Bi2": {"Vzz_1e21_V_per_m2": -41.3, "asymmetry": 0.59, "Vzz_axis": "at 59° to its shortest bond (to Pd)", "isotope": "209Bi", "quadrupole_coupling_size_MHz": 421, "highest_NQR_line_MHz": 68.2}}}, "ground_state": {"method": "r²SCAN+rVV10", "program": "our DFT code", "energy_above_hull_meV_per_atom": 22, "magnetic_order": "none"}, "notes_on_the_results": {"notes": ["The gradients are for atoms at rest. Vzz is the tensor's principal value of largest size. A coupling is the size of eQVzz/h, for the isotope's tabulated quadrupole moment Q (Stone, IAEA, INDC(NDS)-0833, 2021, and for Bi arXiv:2503.19488). A site's number counts its element's sites in the structure's order.", "By Löwdin's projections in our DFT code, Bi1's p orbital along the axis of Vzz holds 1.14 electrons, and the two across it 1.10 each on average; Bi2's p orbital along the axis of Vzz holds 1.27 electrons, and the two across it 1.03 each on average. These counts move charge from anions to cations, so they compare only between sites with like neighbours, and to about 0.03 electron. In our tests such counts followed large changes of a gradient, but not always those of about 10%.", "The gradient at Pd and Pt is what is left of large parts that cancel. In our repeats of gradients over 0.3 × 10²¹ V/m² that passed our other checks, our DFT code's and VASP's sizes differed by over a quarter at 3 of 36 sites of Pd.", "At Sr, Pd and Pt, a coarser mesh of k-points may change the gradient by up to a quarter, or by 0.04 × 10²¹ V/m² where it is small.", "Where the asymmetry is near 1, Vzz's sign and axis say little.", "The remaining notes are on the crystal's structure and ground state.", "Another structure of this formula, one from OQMD in space group P2_1/m too but with its atoms arranged differently, lies 14 meV per atom below the crystal."]}, "run_times": {"this_property": ["Our DFT code, r²SCAN+rVV10 single point with electric field gradients (10 atoms, 1,536 k-points): 2.3 min on 16 vCPUs (Intel Xeon).", "Our DFT code, r²SCAN+rVV10 single point with electric field gradients on a coarser k-mesh as a check (10 atoms, 756 k-points): 3.1 min on 4 vCPUs (Intel Xeon).", "Our DFT code, r²SCAN+rVV10 single point (10 atoms, 360 k-points): 22 s on 16 vCPUs (AMD EPYC).", "Together these used 55 vCPU-minutes."]}}